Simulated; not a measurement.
{"formula": "Ni2As2O7", "space_group": "P1", "property": "altermagnetism and spin splitting", "method": {"name": "r²SCAN+U (U = 2.4 eV on Ni)", "program": "dft", "known_error": "Its classing of a given order agreed with a second analysis for all 137 antiferromagnets in our tests, so it is as sure as the calculated order and structure."}, "notes": ["These values belong to the calculated collinear order, which may well not be the real one, and another order would have others.", "The remaining notes are on the crystal's structure and ground state.", "In our tests on oxides of divalent Mn or Ni, the gap in r²SCAN with a U was mostly too narrow, by up to 1.8 eV.", "r²SCAN+U can choose the wrong magnetic order, or give one to a crystal that really has none."], "structure": {"cell": {"a": 5.294, "b": 7.582, "c": 10.19, "alpha": 72.62, "beta": 75.91, "gamma": 84.98}, "sites": [["Ni", "1a", 0, 0, 0], ["Ni", "1a", 0.1284, 0.6005, 0.2111], ["Ni", "1a", 0.279, 0.7129, 0.6582], ["Ni", "1a", 0.4384, 0.3354, 0.8722], ["Ni", "1a", 0.6323, 0.3612, 0.3342], ["Ni", "1a", 0.7847, 0.9499, 0.5443], ["As", "1a", 0.1902, 0.1659, 0.2259], ["As", "1a", 0.2452, 0.1407, 0.6584], ["As", "1a", 0.548, 0.7819, 0.9005], ["As", "1a", 0.5685, 0.7994, 0.3106], ["As", "1a", 0.8567, 0.5075, 0.5628], ["As", "1a", 0.8785, 0.4155, 0.9872], ["O", "1a", 0.0022, 0.6994, 0.5557], ["O", "1a", 0.0336, 0.3303, 0.6489], ["O", "1a", 0.0837, 0.9769, 0.6336], ["O", "1a", 0.1285, 0.513, 0.8534], ["O", "1a", 0.1627, 0.2074, 0.0559], ["O", "1a", 0.2702, 0.7853, 0.0219], ["O", "1a", 0.2879, 0.122, 0.821], ["O", "1a", 0.3479, 0.3384, 0.2384], ["O", "1a", 0.3862, 0.975, 0.2235], ["O", "1a", 0.4152, 0.6116, 0.3169], ["O", "1a", 0.5206, 0.8333, 0.7307], ["O", "1a", 0.5251, 0.188, 0.5349], ["O", "1a", 0.5418, 0.8256, 0.471], ["O", "1a", 0.5541, 0.4804, 0.6655], ["O", "1a", 0.6, 0.5413, 0.9341], ["O", "1a", 0.7487, 0.2241, 0.9739], ["O", "1a", 0.8064, 0.8709, 0.9142], ["O", "1a", 0.8681, 0.4713, 0.1384], ["O", "1a", 0.8698, 0.8316, 0.2074], ["O", "1a", 0.8774, 0.4878, 0.4006], ["O", "1a", 0.9045, 0.121, 0.342]], "relaxed_in": "r²SCAN+U (U = 2.4 eV on Ni)", "starting_structure": "a measured one from the Crystallography Open Database"}, "values": {"is_altermagnet": false, "largest_spin_moment_within_a_sphere_μB": 1.73}, "ground_state": {"method": "r²SCAN+U", "program": "dft", "energy_above_hull_meV_per_atom": 25, "magnetic_order": "antiferromagnetic"}, "notes_on_the_results": {"notes": ["In the calculated order, spins are opposed in all of the Ni2–Ni5 pairs at 3.10 Å and in all of the Ni3–Ni6 pairs at 3.13 Å. An element's sites are numbered as they come in the structure. The real crystal's pattern can be another.", "It isn't an altermagnet, since a translation takes one spin's atoms to the other's, which makes the two spins' bands the same at every k-point. None of the orders that were searched is one."]}}